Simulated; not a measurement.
{"formula": "C12H8Br2O", "space_group": "Ccc2", "property": "electric field gradients and quadrupole couplings", "method": {"name": "r²SCAN+rVV10", "program": "dft", "known_error": "In our tests on 74 crystals, 83 quadrupole couplings of various elements lay typically 10% from the measured ones, and within 25% four times in five, though small ones can be far off."}, "notes": ["The gradients are for atoms at rest. Vzz is the tensor's principal value of largest size. A coupling is the size of eQVzz/h, for the isotope's tabulated quadrupole moment Q (Stone, IAEA, INDC(NDS)-0833, 2021). A site's number counts its element's sites in the structure's order.", "Our tests had no ²H. Where water or a CH₃, NH₃ or NH₄ group turns, a measured coupling is an average, and can be far smaller.", "The remaining notes are on the crystal's structure and ground state.", "In a crystal of molecules, the gap in r²SCAN+rVV10 was typically 35 to 45% narrower than by G₀W₀ in our tests."], "values": {"sites": {"C1": {"Vzz_1e21_V_per_m2": 2.78, "asymmetry": 0.19}, "C2": {"Vzz_1e21_V_per_m2": 2.21, "asymmetry": 0.15}, "C3": {"Vzz_1e21_V_per_m2": 2.38, "asymmetry": 0.15}, "C4": {"Vzz_1e21_V_per_m2": 2.77, "asymmetry": 0.19}, "C5": {"Vzz_1e21_V_per_m2": -3.21, "asymmetry": 0.68}, "C6": {"Vzz_1e21_V_per_m2": -3.63, "asymmetry": 0.52}, "H1": {"Vzz_1e21_V_per_m2": 2.85, "asymmetry": 0.06, "isotope": "2H", "quadrupole_coupling_size_MHz": 0.197, "highest_NQR_line_MHz": 0.151}, "H2": {"Vzz_1e21_V_per_m2": 2.85, "asymmetry": 0.06, "isotope": "2H", "quadrupole_coupling_size_MHz": 0.197, "highest_NQR_line_MHz": 0.151}, "H3": {"Vzz_1e21_V_per_m2": 2.88, "asymmetry": 0.08, "isotope": "2H", "quadrupole_coupling_size_MHz": 0.199, "highest_NQR_line_MHz": 0.153}, "H4": {"Vzz_1e21_V_per_m2": 2.84, "asymmetry": 0.07, "isotope": "2H", "quadrupole_coupling_size_MHz": 0.196, "highest_NQR_line_MHz": 0.151}, "O": {"Vzz_1e21_V_per_m2": 17.6, "asymmetry": 0.65, "isotope": "17O", "quadrupole_coupling_size_MHz": 10.9, "highest_NQR_line_MHz": 3.05}, "Br": {"Vzz_1e21_V_per_m2": 75.5, "asymmetry": 0.08, "Vzz_axis": "towards a neighbouring C", "isotope": "79Br", "quadrupole_coupling_size_MHz": 563, "highest_NQR_line_MHz": 282}}}, "structure": {"cell": {"a": 7.286, "b": 26.495, "c": 5.613}, "sites": [["C", "8d", 0.1581, 0.15, 0], ["C", "8d", 0.1639, 0.198, 0.1001], ["C", "8d", 0.17, 0.3359, 0.437], ["C", "8d", 0.1779, 0.384, 0.3384], ["C", "8d", 0.2367, 0.1096, 0.1193], ["C", "8d", 0.2504, 0.2047, 0.3187], ["H", "8d", 0.0904, 0.1442, 0.8308], ["H", "8d", 0.1042, 0.3298, 0.6077], ["H", "8d", 0.099, 0.2293, 0.0094], ["H", "8d", 0.1176, 0.4157, 0.4313], ["O", "4c", 0.25, 0.25, 0.4397], ["Br", "8d", 0.2263, 0.045, 0.9738]], "relaxed_in": "r²SCAN+rVV10", "starting_structure": "a measured one from the Crystallography Open Database"}, "ground_state": {"method": "r²SCAN+rVV10", "program": "dft", "energy_above_hull_meV_per_atom": 232, "magnetic_order": "none"}, "notes_on_the_results": {"notes": ["Among the atoms of Br, Vzz lies along 4 different directions.", "By Löwdin's projections, Br's p orbital along the axis of Vzz holds 1.19 electrons, and the two across it 1.94 each on average. These counts move charge from anions to cations, so they compare only between sites with like neighbours, and to about 0.03 electron. In our tests such counts followed large changes of a gradient, but not always those of about 10%.", "The remaining notes are on the crystal's structure and ground state.", "Its volume ends 8% smaller than in the measured structure from which it began. The calculation leaves out thermal and zero-point expansion."]}, "run_times": {"this_property": ["r²SCAN+rVV10 single point with electric field gradients (46 atoms, 80 k-points): 20 s on 16 vCPUs (AMD EPYC).", "r²SCAN+rVV10 single point (46 atoms, 80 k-points): 29 s on 16 vCPUs (AMD EPYC).", "Together these used 13 vCPU-minutes."]}}